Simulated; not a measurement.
{"subject": "A step of wet etching: the In–P bond of In(OH)₂(H₂O)–PH₂, attacked in water by OH⁻, with no further water molecules", "context": "The cluster is a free molecule that stands for one site of InP, with no lattice to hold it. A metal starts with at most four neighbours here, fewer than it has in many solids, and so may react far more easily than its film. Its levels include its uptake of water, which is taken to be fast, so they aren't like for like with a nonmetal's. It can take up only the case's own few waters, which it shares with any second metal, so it may still have too few. The etchant is met in TMAH, KOH and ammonia baths. Clusters and etchants are crossed systematically, so this needn't be a workable etch, and one step's rate isn't a film's etch rate.", "cluster_smiles": "[OH][In:1]([OH])(<-[OH2])[PH2:2]", "etchant_smiles": "[OH-:3]", "numbered_atoms": "1 is the centre, 2 leaves it, and 3 or an atom like it attacks. Protons on N, O, S and halogens are free to move, so the names are of the starting forms.", "total_charge": -1, "method": {"search": "A learned potential (OrbMol-v2), with a correction for the solvent that we fitted to DFT, searched at random for the complexes, intermediates and saddles, with protons passing directly or by way of the other molecules. It kept only paths on which the named etchant breaks the named bond, though a water may bind the centre too, and which leave the cluster's other bonds whole. So an attack by another of the molecules, on another bond or on a capping group may be faster. Most of that search ran on a quicker network that we taught to copy the potential, which then refined the lowest. A second search tried more of the waters on each metal, and other ways of sharing them and their protons, at the minima and saddles of the likelier paths, and a third did so again at those that then seemed to decide the barrier. DFT converged those that seemed clearly lower, and ωB97M-V chose among them. B3LYP-D4 binds each of a metal's ligands about 10 kJ/mol more weakly than ωB97M-V. That, and its liking for H₃O⁺, were then allowed for in choosing those forms, the paths and the side wells. All structures are closed shells, so no path by way of radicals, or of the solid's own electrons and holes, was searched.", "structures_and_vibrations": "B3LYP-D4 in PySCF, in a C-PCM continuum of water with SMD's radii (but at least 2 Å for metals), then converged the lowest candidates, followed each saddle downhill to both its ends by relaxations in short steps, and gave the vibrations, by differences of its forces. Its basis is def2-SVP on H to F, and def2-TZVP on heavier atoms without the main groups' f functions, with diffuse functions on N, chalcogens and halogens. Every structure, vibration and energy here is from DFT or beyond. ", "energies": "Final energies are single points by PySCF, in the def2-TZVPD basis with density fitting, in SMD's continuum of water at 25 °C, with SMD18's radii for Br and I and at least 2 Å for each metal. Elements past Kr have def2's scalar-relativistic core potentials, and there is no other relativity, no spin–orbit coupling and no counterpoise correction. The second continuum is C-PCM, with 1.2 times the van der Waals radii (1.32 Å for H, and at least 2.4 Å for metals) and no surface tensions. The values in a vacuum are on the same structures. There most ions with two or more negative charges don't bind their last electrons, which only the basis holds in. CCSD(T) is a composite estimate of its basis limit in a vacuum, with ωB97M-V's solvation energy added: Hartree–Fock in quadruple zeta, MP2's correlation extrapolated from triple and quadruple zeta (both by PySCF), and Psi4's DLPNO-CCSD(T) less its local MP2 in triple zeta, with its normal cut-offs, but for a tight one on pairs and looser ones on triples. The bases are jun-cc-pV(n+d)Z for H, B to F and Al to Cl, cc-pwCVnZ for the d block, and aug-cc-pwCVnZ less its highest diffuse shell for the heavier p block, with core potentials from Cu on. The d block's outer cores and the heavier p block's d shells are correlated, and other cores are frozen. On 14 small reactions of ours, the local approximation was 0.014 eV (0.6% of their mean size) from canonical CCSD(T) on average, and at most 0.04 eV (3%), and bound every complex a little too weakly.", "charges_and_bond_orders": "Charges, Wiberg's bond orders (both in intrinsic atomic orbitals) and frontier levels are ωB97M-V's in SMD. Atoms are numbered by their lines in that point's own structure, and angles are in degrees.", "free_energies": "A free energy adds to each method's energy the zero-point and thermal terms of a rigid rotor and harmonic oscillator, with Grimme's free-rotor entropy for soft modes, at 1 mol/L. Each state is the lowest arrangement that was found for it, with no symmetry number or entropy of conformers, so values are for one bond. Changes of conformer and of hydrogen bonds, the moves of protons away from an intermediate's centre or within the reactants' and products' complexes, and a metal's uptake of water are all taken to be fast.", "barriers_and_rates": "The barrier is the largest rise in free energy along the path, from the separate reactants, their complex, or any intermediate that is reached before that rise's top. B3LYP-D4, with estimated thermal terms, judges which minima off the path are so reached. But where such a minimum seemed deep enough to raise the barrier, and its way in lay within about 30 kJ/mol of that top, ωB97M-V at 25 °C settles it for all methods. Every method's barrier is along the path that is lowest by ωB97M-V, which needn't be its own lowest. Rates are Eyring's, with no tunnelling or recrossing. The continuum is that of pure water at 25 °C at every temperature, which is a rough stand-in for a hot or concentrated bath, and its own entropy is counted in the energy. Bringing molecules together costs a gas's entropy here, so a barrier from the separate reactants probably grows too fast with temperature, by roughly 15 kJ/mol in 100 K, and these rates give no reliable activation energy."}, "known_errors": "These calculations missed their check against measurements, in every method. On 31 measured rates of molecules in water, ωB97M-V's barriers are 13 kJ/mol (17%) off on average, which is over a hundredfold in rate. It orders 49 of 53 clearly different pairs of molecules' rates rightly, but its differences are about as far off as the measured ones are large. Against 19 etch rates of Si, Ge and their compounds, each taken as one site's barrier, it's 27 kJ/mol (30%) off, and orders only 16 of 21 clear pairs rightly, so it doesn't predict selectivities. Its 22 activation energies are 30 kJ/mol (51%) too low on average. No molecule tested an oxidation, fluoride's attack on Si, or any bond of Si or Ge but Si–O, and nothing tested HfO₂, ZrO₂, a low-k film or any III–V compound but AlN. For metals, ωB97M-V's barriers are 15 kJ/mol (29%) too low on average for eight exchanges on dissolved Al and Ga. Against nine etch rates of metals' oxides they are 44 (54%) too low, and order only 8 of 14 clear pairs rightly. The continuum alone hydrates a small ion too weakly, so with few waters the separate reactants lie too high, by tens of kJ/mol where there are none, and the levels above them are too low. The barrier can still be much higher, with so little water to carry a proton or hydrate the group that leaves. Water's own path also runs in such a bath, so a barrier above water's doesn't mean that this etchant slows the step. In our own tests, three new searches in place of the one, with an earlier and less thorough way of following them up, moved 102 barriers by 4 kJ/mol (6%) on average, 13 of them by over 10, and by at most 26. Converging and vibrating the structures again in a triple-zeta basis on every atom moved 21 smaller cases' barriers by 1.2 kJ/mol (1.4%) on average, and by at most 4. The forces leave out the grid's response. Adding it, on a finer grid, moved 34 structures' free energies by 0.3 kJ/mol on average (0.4% of a typical barrier), and by at most 3.", "separate_reactants": {"about": "The zero of every level is the cluster alone at 1 mol/L, and the etchant together with its waters at 1 mol/L, each in the continuum. Its metal has taken up no more water there, so the other levels include any that it then binds.", "cluster": {"centre": "In2", "centre's_charge": 1.38, "centre's_neighbours": [{"atoms": "In2–P5", "group": "PH₂, which leaves", "length_ang": 2.504, "bond_order": 0.9, "charge": -0.27}, {"atoms": "In2–O1", "group": "OH", "length_ang": 2.073, "bond_order": 0.56, "charge": -1.01, "hydrogen_bonds_accepted": 0, "angle_from_the_leaving_atom": 126}, {"atoms": "In2–O3", "group": "OH", "length_ang": 2.071, "bond_order": 0.56, "charge": -1.01, "hydrogen_bonds_accepted": 0, "angle_from_the_leaving_atom": 129}, {"atoms": "In2–O4", "group": "OH₂", "length_ang": 2.327, "bond_order": 0.24, "charge": -0.73, "hydrogen_bonds_accepted": 0, "angle_from_the_leaving_atom": 102}], "highest_filled_eV": -9.118, "lowest_empty_eV": 0.24}, "etchant_with_its_waters": {"molecules": "OH⁻", "highest_filled_eV": -9.125}}, "mechanism": "hydrolysis, in which the metal's uptake of water isn't counted as a step of its own", "lowest_path_found": [{"point": "the reactants' complex", "molecules": "InH₅PO₃⁻ + H₂O", "free_energy_at_25_C_kJ_per_mol": {"ωB97M-V": -75.1, "PBE0-D3(BJ)": -78.8, "r²SCAN-D4": -83.4, "LC-ωPBE-D3(BJ)": -74.6, "CCSD(T)": -78.4, "ωB97M-V in C-PCM": -115.5}, "energy_without_thermal_terms_by_ωB97M-V_kJ_per_mol": -116.0, "centre": "In2", "centre's_charge": 1.35, "centre's_neighbours": [{"atoms": "In2–P5", "group": "PH₂, which leaves", "length_ang": 2.525, "bond_order": 0.85, "charge": -0.32}, {"atoms": "In2–O1", "group": "OH", "length_ang": 2.127, "bond_order": 0.47, "charge": -0.99, "hydrogen_bonds_accepted": 1, "angle_from_the_leaving_atom": 118}, {"atoms": "In2–O3", "group": "OH", "length_ang": 2.119, "bond_order": 0.48, "charge": -0.99, "hydrogen_bonds_accepted": 1, "angle_from_the_leaving_atom": 117}, {"atoms": "In2–O6", "group": "OH", "length_ang": 2.098, "bond_order": 0.53, "charge": -1.03, "hydrogen_bonds_accepted": 0, "angle_from_the_leaving_atom": 121}]}, {"point": "saddle 1", "what": "Between the two ends of its descents, In2–O6 forms and In2–P5 breaks.", "unstable_mode_per_cm": "82i", "that_mode_mostly_changes": ["In2–P5"], "free_energy_at_25_C_kJ_per_mol": {"ωB97M-V": 29.8, "PBE0-D3(BJ)": 25.4, "r²SCAN-D4": 16.5, "LC-ωPBE-D3(BJ)": 31.1, "CCSD(T)": 27.6, "ωB97M-V in C-PCM": -4.9}, "energy_without_thermal_terms_by_ωB97M-V_kJ_per_mol": -4.8, "centre": "In2", "centre's_charge": 1.57, "centre's_neighbours": [{"atoms": "In2–P5", "group": "PH₂, which leaves", "length_ang": 3.613, "bond_order": 0.15, "charge": -0.62}, {"atoms": "In2–O1", "group": "OH", "length_ang": 2.068, "bond_order": 0.58, "charge": -1.01, "hydrogen_bonds_accepted": 0, "angle_from_the_leaving_atom": 160}, {"atoms": "In2–O3", "group": "OH", "length_ang": 2.063, "bond_order": 0.58, "charge": -1.0, "hydrogen_bonds_accepted": 0, "angle_from_the_leaving_atom": 82}, {"atoms": "In2–O4", "group": "OH", "length_ang": 2.058, "bond_order": 0.59, "charge": -1.0, "hydrogen_bonds_accepted": 0, "angle_from_the_leaving_atom": 82}, {"atoms": "In2–O6", "group": "OH₂", "length_ang": 2.236, "bond_order": 0.29, "charge": -0.76, "hydrogen_bonds_accepted": 0, "angle_from_the_leaving_atom": 59}]}, {"point": "intermediate 1", "what": "an intermediate with the bond broken, and no new group other than water on the metal", "molecules": "InH₅O₄ + H₂P⁻", "free_energy_at_25_C_kJ_per_mol": {"ωB97M-V": 23.9, "PBE0-D3(BJ)": 18.9, "r²SCAN-D4": 10.6, "LC-ωPBE-D3(BJ)": 22.6, "CCSD(T)": 21.5, "ωB97M-V in C-PCM": -9.3}, "energy_without_thermal_terms_by_ωB97M-V_kJ_per_mol": -5.4, "centre": "In2", "centre's_charge": 1.61, "centre's_neighbours": [{"atoms": "In2–P5", "group": "PH₂, which leaves", "length_ang": 4.016, "bond_order": 0.07, "charge": -0.63}, {"atoms": "In2–O1", "group": "OH", "length_ang": 2.059, "bond_order": 0.58, "charge": -1.01, "hydrogen_bonds_accepted": 0, "angle_from_the_leaving_atom": 81}, {"atoms": "In2–O3", "group": "OH", "length_ang": 2.053, "bond_order": 0.6, "charge": -1.0, "hydrogen_bonds_accepted": 0, "angle_from_the_leaving_atom": 156}, {"atoms": "In2–O4", "group": "OH", "length_ang": 2.06, "bond_order": 0.58, "charge": -1.01, "hydrogen_bonds_accepted": 0, "angle_from_the_leaving_atom": 77}, {"atoms": "In2–O6", "group": "OH₂", "length_ang": 2.207, "bond_order": 0.31, "charge": -0.77, "hydrogen_bonds_accepted": 0, "angle_from_the_leaving_atom": 49}]}, {"point": "saddle 2", "what": "Between the two ends of its descents, H10 moves from O4 to P5.", "unstable_mode_per_cm": "904i", "that_mode_mostly_changes": ["P5–H10", "O4–H10"], "free_energy_at_25_C_kJ_per_mol": {"ωB97M-V": 18.7, "PBE0-D3(BJ)": 11.6, "r²SCAN-D4": 0.7, "LC-ωPBE-D3(BJ)": 15.2, "CCSD(T)": 16.0, "ωB97M-V in C-PCM": -16.7}, "energy_without_thermal_terms_by_ωB97M-V_kJ_per_mol": 0.9, "note": "By ωB97M-V, with the thermal terms, it lies under a neighbouring minimum, and so is no barrier from that side.", "centre": "In2", "centre's_charge": 1.61, "centre's_neighbours": [{"atoms": "In2–P5", "group": "PH₂, which leaves", "length_ang": 4.112, "bond_order": 0.05, "charge": -0.52}, {"atoms": "In2–O1", "group": "OH", "length_ang": 2.064, "bond_order": 0.57, "charge": -1.01, "hydrogen_bonds_accepted": 0, "angle_from_the_leaving_atom": 73}, {"atoms": "In2–O3", "group": "OH", "length_ang": 2.058, "bond_order": 0.6, "charge": -1.0, "hydrogen_bonds_accepted": 0, "angle_from_the_leaving_atom": 154}, {"atoms": "In2–O4", "group": "OH₂", "length_ang": 2.17, "bond_order": 0.36, "charge": -0.81, "hydrogen_bonds_accepted": 0, "angle_from_the_leaving_atom": 45}, {"atoms": "In2–O6", "group": "OH", "length_ang": 2.064, "bond_order": 0.57, "charge": -1.01, "hydrogen_bonds_accepted": 0, "angle_from_the_leaving_atom": 90}], "other_changing_bonds": [{"atoms": "O4–H10", "length_ang": 1.168, "bond_order": 0.47}, {"atoms": "P5–H10", "length_ang": 1.828, "bond_order": 0.44}], "other_imaginary_modes_counted_as_real_per_cm": ["25i"]}, {"point": "the products' complex", "molecules": "InH₄O₄⁻ + H₃P", "free_energy_at_25_C_kJ_per_mol": {"ωB97M-V": -47.8, "PBE0-D3(BJ)": -38.9, "r²SCAN-D4": -48.9, "LC-ωPBE-D3(BJ)": -50.7, "CCSD(T)": -52.7, "ωB97M-V in C-PCM": -79.2}, "energy_without_thermal_terms_by_ωB97M-V_kJ_per_mol": -70.1, "centre": "In2", "centre's_charge": 1.56, "centre's_neighbours": [{"atoms": "In2–P5", "group": "PH₃, which leaves", "length_ang": 4.025, "bond_order": 0.04, "charge": 0.05}, {"atoms": "In2–O1", "group": "OH", "length_ang": 2.082, "bond_order": 0.55, "charge": -1.02, "hydrogen_bonds_accepted": 0}, {"atoms": "In2–O3", "group": "OH", "length_ang": 2.086, "bond_order": 0.54, "charge": -1.03, "hydrogen_bonds_accepted": 0}, {"atoms": "In2–O4", "group": "OH", "length_ang": 2.077, "bond_order": 0.56, "charge": -1.02, "hydrogen_bonds_accepted": 0}, {"atoms": "In2–O6", "group": "OH", "length_ang": 2.08, "bond_order": 0.55, "charge": -1.03, "hydrogen_bonds_accepted": 0}]}], "barrier": {"at_25_C_kJ_per_mol": {"ωB97M-V": 104.9, "PBE0-D3(BJ)": 104.2, "r²SCAN-D4": 100.0, "LC-ωPBE-D3(BJ)": 105.7, "CCSD(T)": 106.0, "ωB97M-V in C-PCM": 110.6}, "range_over_the_methods_kJ_per_mol": 10.6, "that_range_as_percent_of_ωB97M-V's_barrier": 10, "by_ωB97M-V_it_runs": "from the reactants' complex to saddle 1", "its_parts_by_ωB97M-V_kJ_per_mol": {"energy_in_a_vacuum": 103.1, "the_continuum": 8.1, "zero_point_energy": -6.8, "thermal_enthalpy": -0.7, "minus_T_times_entropy": 1.1}, "the_same_rise_by_the_structures'_B3LYP-D4_kJ_per_mol": 121.2}, "rates": [{"celsius": 25, "barrier_by_ωB97M-V_kJ_per_mol": 104.9, "log10_of_the_rate_per_second_with_1_mol_per_L_of_etchant": {"ωB97M-V": -5.6, "PBE0-D3(BJ)": -5.5, "r²SCAN-D4": -4.7, "LC-ωPBE-D3(BJ)": -5.7, "CCSD(T)": -5.8, "ωB97M-V in C-PCM": -6.6}}, {"celsius": 80, "barrier_by_ωB97M-V_kJ_per_mol": 105.1, "log10_of_the_rate_per_second_with_1_mol_per_L_of_etchant": {"ωB97M-V": -2.7, "PBE0-D3(BJ)": -2.6, "r²SCAN-D4": -1.9, "LC-ωPBE-D3(BJ)": -2.8, "CCSD(T)": -2.8, "ωB97M-V in C-PCM": -3.5}}], "net_reaction": {"about": "That bond's reaction with the neutral reagent, between separate molecules in the continuum with no explicit water, each at 1 mol/L but for water, which is pure. Against eight measured equilibria, ωB97M-V's net reactions are 28 kJ/mol (109%) too favourable for the four in which HF replaces a borate's OH, and 6 (47%) off on average for the rest.", "smiles": "O + [OH][In]([OH])(<-[OH2])[PH2] >> P + [OH][In]([OH])([OH])<-[OH2]", "free_energy_at_25_C_kJ_per_mol": {"ωB97M-V": 22.1, "PBE0-D3(BJ)": 33.1, "r²SCAN-D4": 24.9, "LC-ωPBE-D3(BJ)": 20.2, "CCSD(T)": 21.9, "ωB97M-V in C-PCM": 24.3}, "energy_without_thermal_terms_by_ωB97M-V_kJ_per_mol": 41.6}, "other_saddles_or_held_points": {"about": "These are the structures' own B3LYP-D4 energies, with no thermal terms, above the reactants' complex. None is on the paths above.", "list": [{"between": ["the products' complex", "an intermediate with the bond whole, and no new group other than water on the metal"], "is_a_saddle": true, "energy_kJ_per_mol": 59.5, "changing_bonds_ang": ["In–P 3.23"]}, {"between": ["the reactants' complex", "an intermediate with the bond whole, and no new group other than water on the metal"], "is_a_saddle": true, "energy_kJ_per_mol": 142.2, "changing_bonds_ang": ["P–H 1.47", "O–H 1.72"]}, {"between": ["the reactants' complex", "the products' complex"], "is_a_saddle": true, "energy_kJ_per_mol": 162.8, "changing_bonds_ang": ["In–P 2.62", "In–O 2.40", "P–H 1.58", "O–H 1.43"]}]}, "starts_in_the_search": 10696, "series": ["In(OH)₂(H₂O) bound to an element of group V, in which what changes is the group that leaves", "M(OH)₂(H₂O)–PH₂, in which what changes is the element M", "In(OH)₂(H₂O)–PH₂ with each etchant"], "structures_ang": {"the separate cluster": ["O -0.096 2.036 -0.997", "In -0.152 0.070 -0.342", "O -2.199 -0.235 -0.430", "O -0.206 0.541 1.936", "P 1.709 -1.598 -0.503", "H 0.818 2.290 -1.194", "H -2.398 -1.174 -0.298", "H -0.864 1.218 2.169", "H 0.638 0.872 2.288", "H 0.824 -2.685 -0.745", "H 1.926 -1.335 -1.884"], "the reactants' complex": ["O -0.186 -1.630 -0.306", "In -0.465 0.403 0.256", "O 1.486 0.957 0.872", "O 2.442 -1.592 0.485", "P -1.605 1.928 -1.401", "O -1.238 0.156 2.191", "H -0.323 -1.717 -1.261", "H 1.841 1.629 0.272", "H 2.315 -0.630 0.677", "H 1.541 -1.813 0.138", "H -2.732 1.071 -1.549", "H -0.915 1.372 -2.515", "H -2.160 -0.135 2.141"], "saddle 1": ["O -1.862 -1.198 2.057", "In -0.856 -0.275 0.504", "O -0.863 1.756 0.865", "O -1.587 -1.205 -1.180", "P 1.817 0.637 -1.749", "O 1.221 -1.054 0.792", "H -1.750 -0.676 2.866", "H -0.258 2.163 0.224", "H 1.611 -0.528 -0.010", "H -1.029 -0.935 -1.927", "H 0.773 0.160 -2.597", "H 1.135 1.851 -1.436", "H 1.647 -0.695 1.592"], "intermediate 1": ["O -1.410 -1.462 1.022", "In 0.248 -1.181 -0.166", "O 1.452 -2.833 0.024", "O 0.030 -0.516 -2.103", "P -0.834 2.659 0.298", "O 1.325 0.515 0.748", "H -1.899 -0.624 1.053", "H 2.121 -2.824 -0.677", "H -0.326 0.387 -2.059", "H 0.635 1.324 0.656", "H -0.915 2.400 -1.105", "H -1.903 1.762 0.607", "H 1.475 0.395 1.703"], "saddle 2": ["O -1.551 1.403 0.245", "In -0.716 -0.337 0.979", "O -2.060 -1.581 1.917", "O -0.004 -1.275 -0.844", "P 1.623 0.848 -2.190", "O 0.903 -0.189 2.250", "H -0.973 1.725 -0.465", "H -2.910 -1.543 1.453", "H 0.579 -2.033 -0.664", "H 0.654 -0.486 -1.399", "H 2.264 1.289 -0.994", "H 0.599 1.840 -2.108", "H 1.591 0.341 1.820"], "the products' complex": ["O 1.539 0.164 1.549", "In -0.435 -0.442 1.283", "O -1.624 1.107 0.548", "O -0.985 -1.077 3.182", "P 0.757 0.230 -2.503", "O -0.647 -2.023 -0.052", "H 1.888 0.459 0.694", "H -1.405 1.924 1.022", "H -0.351 -1.709 -0.923", "H -1.927 -1.304 3.186", "H 1.548 0.425 -3.667", "H -0.036 1.390 -2.696", "H 1.678 0.857 -1.623"]}, "run_times": ["search by a learned potential (OrbMol-v2) plus a model of solvation, 4 runs (11 to 13 atoms): 74 to 918 s each on 16 vCPUs (AMD EPYC, Intel Xeon).", "convergence of saddles, with the descents to their ends, by B3LYP-D4 in C-PCM water, in PySCF, 5 runs (13 atoms): 181 to 510 s each on 4 vCPUs (AMD EPYC, Intel Xeon).", "relaxation of the lowest candidates by B3LYP-D4 in C-PCM water, in PySCF, 8 runs (2 to 13 atoms): 13 to 245 s each on 4 vCPUs (AMD EPYC, Intel Xeon).", "vibrations by B3LYP-D4 in C-PCM water, in PySCF, 5 runs (13 atoms): 122 to 151 s each on 16 vCPUs (AMD EPYC).", "def2-TZVPD single points in PySCF, in four functionals in SMD water, and in ωB97M-V also in C-PCM and a vacuum, 12 runs (2 to 13 atoms): 11 to 208 s each on 4 vCPUs (AMD EPYC).", "vibrations by B3LYP-D4 in C-PCM water, in PySCF, 5 runs (2 to 11 atoms): 4 to 196 s each on 4 vCPUs (AMD EPYC).", "search by a learned potential (OrbMol-v2) plus a model of solvation, 4 runs (2 to 10 atoms): 10 to 211 s each on 4 vCPUs (AMD EPYC)."]}